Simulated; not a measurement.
{"formula": "Tl3BiPu3Se8", "space_group": "R-3m", "property": "Bader charges", "method": {"name": "r²SCAN+rVV10, with Bader's analysis of the density", "program": "our DFT code", "known_error": "In our tests on over 100 crystals, our DFT code's and VASP's mean charges of an element differed by 0.01 e in the median, and by about 0.3 e at most, in perchlorates, where our DFT code's match a calculation with all the electrons."}, "notes": ["Sites are numbered by element in the order of the structure's list, and are given only where an element's atoms differ by 0.05 e or more.", "A Bader charge is not an oxidation state: in a salt it's usually smaller, and in an alloy it also counts how the atoms share the space.", "Our own script averages the atoms' charges, and gives any maximum of the density on a bond between two like atoms of a non-metal or metalloid to those atoms.", "Electrons between the atoms, as in an electride, count as an atom's unless the density has a maximum there.", "The values leave out spin–orbit coupling.", "The remaining notes are on the crystal's structure and ground state.", "A partly filled 5f shell has several states in r²SCAN, and a calculation can end in one that is up to 0.1 eV per atom above the lowest, with another gap and another ranking of the magnetic orders.", "r²SCAN+rVV10 can give a metal moments that are too large, or that the real one lacks, and can choose the wrong order."], "caution": "The crystal's structure or ground state is in some doubt; see the notes after the results.", "structure": {"cell": {"a": 8.418, "c": 22.76}, "sites": [["Tl", "9d", 0.5, 0, 0.5], ["Bi", "3a", 0, 0, 0], ["Pu", "9e", 0.5, 0, 0], ["Se", "6c", 0, 0, 0.2645], ["Se", "18h", 0.1617, 0.8383, 0.5966]], "relaxed_in": "r²SCAN+rVV10", "starting_structure": "a calculated one from the Alexandria database"}, "values": {"mean_charges_e": {"Tl": 0.58, "Bi": 1.15, "Pu": 1.76, "Se": -1.02}, "charges_of_unlike_sites_e": {"Se1": -1.09, "Se2": -1.0}, "mean_basin_volumes_Å3": {"Tl": 31.8, "Bi": 24.1, "Pu": 21.0, "Se": 34.6}}, "ground_state": {"method": "r²SCAN+rVV10", "program": "our DFT code", "energy_above_hull_meV_per_atom": 29, "magnetic_order": "antiferromagnetic", "kind_of_order_is_decided_in_this_method": false}, "notes_on_the_results": {"notes": ["The remaining notes are on the crystal's structure and ground state.", "The ground state's moments on plutonium are the spins alone, without the orbital moments that spin–orbit coupling brings. The real moments on plutonium, and their order, may be quite different, or they may vanish.", "The magnetic order is undecided, since the lowest states are too close to rank with confidence.", "The ground state's Fermi level lies about 0.1 eV above a gap of about 0.4 eV, with 4 electrons between them for every 30 atoms. r²SCAN puts the filled 5f levels of plutonium too high and the empty ones too low, which can close a gap."]}, "run_times": {"this_property": ["Our DFT code, r²SCAN+rVV10 single point with Bader charges (30 atoms, 108 k-points, spin-polarised): 8.5 min on 16 vCPUs (Intel Xeon)."]}}